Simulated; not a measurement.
{"material": "amorphous Sm₀.₉Sc₀.₁O₁.₅ on 4H-SiC", "family": "amorphous insulators on GaN and silicon carbide", "design": {"channel": "4H-SiC", "host": "Sm", "guest": "Sc", "share": 0.1, "nitrogen": 0}, "what": "one periodic stack of amorphous Sm₀.₉Sc₀.₁O₁.₅ and 4H-SiC(0001), with two interfaces", "formula": "Sc4Sm32C120H24O66Si120", "method": "Quenched from the melt with the learned potential PET-MAD, and partly relaxed in r²SCAN (our DFT code) with the channel's inner planes held. The barriers use this stack's line-up, HSE06 edges for the channel, and dielectric-dependent PBE0 edges for the vibrating glass. The channel is two mirrored halves, whose backs are capped with hydrogen and face each other across a gap.", "check_against_measurements": {"summary": "Barriers for holes were compared with 18 photoemission values from three groups, mostly of simple oxides on GaN. A change of insulator within one group's values was 0.63 eV off, against 1.03 eV for predicting no change, but among the metal oxides alone it was hardly better than predicting no change. Barriers for electrons failed the same check (1.6 eV off, no better than no change), and oxynitrides, the interface's own dipole and the other properties are unchecked.", "properties": {"barrier for holes": {"bar": "missed, with an error in a change of 0.63 eV, where 0.5 was allowed and predicting no change gives 1.03", "least_change_taken_as_resolved": "0.65 eV"}}, "failed": {"barrier for electrons": "an error in a change of 1.63 eV, against a bar of 0.50 and 1.60 for predicting no change"}}, "known_limit": "Against 12 measured cases on GaN and SiC, ten of this method's conduction edges were within about 0.8 eV, as often high as low. MgO's was about 3 eV too low, and that of an oxide of Al and Ti 1.5 eV too high. So a change in the barrier for electrons between insulators was no better than predicting none. Where our DFT code holds a lanthanide's 4f shell in the core, it uses pslibrary's PAW files with an added f projector. That projector was set by agreement with VASP, so a repeat in VASP isn't wholly independent.", "caveats": ["The learned potential treated Sm as Y. DFT has Sm with its 4f shell in the core, so the edges leave out any 4f levels.", "By our own rule, a cell is partly crystallised if its cations' strongest Bragg peak is over half a perfect crystal's. Glassy ones have 0.15 to 0.4 of it, and some lie between.", "The hybrid's gaps of these glasses can miss those of real films by about 2 eV either way. Silica's is 9.9 eV against a measured 8.9 (Afanas'ev and Stesmans, 2000), and MgO's barriers on GaN are 2.3 eV for holes and 0.1 for electrons, against a measured 1.2 and 2.8 (Supardan and colleagues, 2019)."], "caution": "Some of these results are doubtful; see the notes after them.", "quench_ps": 13.8, "partly_crystallised": false, "strongest_bragg_peak_of_the_cations": 0.478, "barriers_ev": {"electrons": -0.161, "holes": 2.148}, "r2scan_gap_at_one_k_point_ev": 1.831, "largest_force_left_ev_angstrom": 0.175, "structure_from_learned_potential": {"lattice_angstrom": [[9.228, 5.328, 0.0], [-9.228, 5.328, 0.0], [0.0, 0.0, 45.187]], "sites_fractional": [["Si", 0.9919, 0.4925, 0.6046], ["Si", 0.1664, 0.8352, 0.6057], ["Si", 0.0002, 0.0022, 0.6074], ["Si", 0.1679, 0.3354, 0.6071], ["Si", 0.3361, 0.6656, 0.608], ["Si", 0.332, 0.162, 0.6076], ["Si", 0.4972, 0.4968, 0.606], ["Si", 0.6643, 0.8305, 0.6051], ["Si", 0.5042, 0.0001, 0.6075], ["Si", 0.6622, 0.3325, 0.6078], ["Si", 0.8337, 0.6682, 0.6055], ["Si", 0.8339, 0.1665, 0.6078], ["C", 0.1651, 0.6642, 0.594], ["C", 0.3358, 0.9986, 0.5929], ["C", 0.1675, 0.1668, 0.5934], ["C", 0.3335, 0.5008, 0.5927], ["C", 0.4986, 0.8324, 0.5926], ["C", 0.497, 0.3301, 0.5929], ["C", 0.6652, 0.6642, 0.592], ["C", 0.8326, 0.9997, 0.5931], ["C", 0.6681, 0.1684, 0.5936], ["C", 0.8285, 0.4986, 0.5924], ["C", 0.0002, 0.8354, 0.5925], ["C", 0.999, 0.3302, 0.5923], ["Si", 0.1669, 0.6663, 0.5512], ["Si", 0.3341, 0.0001, 0.551], ["Si", 0.1669, 0.1667, 0.5513], ["Si", 0.3333, 0.5003, 0.5509], ["Si", 0.4992, 0.8331, 0.5508], ["Si", 0.4993, 0.3325, 0.551], ["Si", 0.6663, 0.666, 0.5505], ["Si", 0.8335, 0.0004, 0.551], ["Si", 0.667, 0.1671, 0.5513], ["Si", 0.8318, 0.4994, 0.5506], ["Si", 0.0001, 0.8341, 0.5507], ["Si", 0.9996, 0.3322, 0.5507], ["C", 0.1667, 0.5, 0.5369], ["C", 0.3333, 0.8333, 0.5369], ["C", 0.1667, 1.0, 0.5369], ["C", 0.3333, 0.3333, 0.5369], ["C", 0.5, 0.6667, 0.5369], ["C", 0.5, 0.1667, 0.5369], ["C", 0.6667, 0.5, 0.5369], ["C", 0.8333, 0.8333, 0.5369], ["C", 0.6667, 1.0, 0.5369], ["C", 0.8333, 0.3333, 0.5369], ["C", 0.0, 0.6667, 0.5369], ["C", 0.0, 0.1667, 0.5369], ["Si", 0.1667, 0.5, 0.495], ["Si", 0.3333, 0.8333, 0.495], ["Si", 0.1667, 1.0, 0.495], ["Si", 0.3333, 0.3333, 0.495], ["Si", 0.5, 0.6667, 0.495], ["Si", 0.5, 0.1667, 0.495], ["Si", 0.6667, 0.5, 0.495], ["Si", 0.8333, 0.8333, 0.495], ["Si", 0.6667, 1.0, 0.495], ["Si", 0.8333, 0.3333, 0.495], ["Si", 0.0, 0.6667, 0.495], ["Si", 0.0, 0.1667, 0.495], ["C", 0.1667, 0.6667, 0.4811], ["C", 0.3333, 0.0, 0.4811], ["C", 0.1667, 0.1667, 0.4811], ["C", 0.3333, 0.5, 0.4811], ["C", 0.5, 0.8333, 0.4811], ["C", 0.5, 0.3333, 0.4811], ["C", 0.6667, 0.6667, 0.4811], ["C", 0.8333, 0.0, 0.4811], ["C", 0.6667, 0.1667, 0.4811], ["C", 0.8333, 0.5, 0.4811], ["C", 0.0, 0.8333, 0.4811], ["C", 0.0, 0.3333, 0.4811], ["Si", 0.1667, 0.6667, 0.4393], ["Si", 0.3333, 0.0, 0.4393], ["Si", 0.1667, 0.1667, 0.4393], ["Si", 0.3333, 0.5, 0.4393], ["Si", 0.5, 0.8333, 0.4393], ["Si", 0.5, 0.3333, 0.4393], ["Si", 0.6667, 0.6667, 0.4393], ["Si", 0.8333, 0.0, 0.4393], ["Si", 0.6667, 0.1667, 0.4393], ["Si", 0.8333, 0.5, 0.4393], ["Si", 0.0, 0.8333, 0.4393], ["Si", 0.0, 0.3333, 0.4393], ["C", 1.0, 0.5, 0.4255], ["C", 0.1667, 0.8333, 0.4255], ["C", 0.0, 0.0, 0.4255], ["C", 0.1667, 0.3333, 0.4255], ["C", 0.3333, 0.6667, 0.4255], ["C", 0.3333, 0.1667, 0.4255], ["C", 0.5, 0.5, 0.4255], ["C", 0.6667, 0.8333, 0.4255], ["C", 0.5, 1.0, 0.4255], ["C", 0.6667, 0.3333, 0.4255], ["C", 0.8333, 0.6667, 0.4255], ["C", 0.8333, 0.1667, 0.4255], ["Si", 1.0, 0.5, 0.3836], ["Si", 0.1667, 0.8333, 0.3836], ["Si", 0.0, 0.0, 0.3836], ["Si", 0.1667, 0.3333, 0.3836], ["Si", 0.3333, 0.6667, 0.3836], ["Si", 0.3333, 0.1667, 0.3836], ["Si", 0.5, 0.5, 0.3836], ["Si", 0.6667, 0.8333, 0.3836], ["Si", 0.5, 1.0, 0.3836], ["Si", 0.6667, 0.3333, 0.3836], ["Si", 0.8333, 0.6667, 0.3836], ["Si", 0.8333, 0.1667, 0.3836], ["C", 0.1667, 0.6667, 0.3696], ["C", 0.3333, 0.0, 0.3696], ["C", 0.1667, 0.1667, 0.3696], ["C", 0.3333, 0.5, 0.3696], ["C", 0.5, 0.8333, 0.3696], ["C", 0.5, 0.3333, 0.3696], ["C", 0.6667, 0.6667, 0.3696], ["C", 0.8333, 0.0, 0.3696], ["C", 0.6667, 0.1667, 0.3696], ["C", 0.8333, 0.5, 0.3696], ["C", 0.0, 0.8333, 0.3696], ["C", 0.0, 0.3333, 0.3696], ["H", 0.1667, 0.6667, 0.3459], ["H", 0.3333, 0.0, 0.3459], ["H", 0.1667, 0.1667, 0.3459], ["H", 0.3333, 0.5, 0.3459], ["H", 0.5, 0.8333, 0.3459], ["H", 0.5, 0.3333, 0.3459], ["H", 0.6667, 0.6667, 0.3459], ["H", 0.8333, 0.0, 0.3459], ["H", 0.6667, 0.1667, 0.3459], ["H", 0.8333, 0.5, 0.3459], ["H", 0.0, 0.8333, 0.3459], ["H", 0.0, 0.3333, 0.3459], ["Si", 0.0018, 0.5043, 0.0079], ["Si", 0.1724, 0.8436, 0.9985], ["Si", 0.0049, 0.0071, 0.9994], ["Si", 0.1701, 0.3424, 0.999], ["Si", 0.3365, 0.6706, 0.9999], ["Si", 0.337, 0.1735, 0.9987], ["Si", 0.5028, 0.5064, 0.997], ["Si", 0.6697, 0.8398, 0.9999], ["Si", 0.5, 0.0032, 0.0005], ["Si", 0.6658, 0.3324, 0.9987], ["Si", 0.8341, 0.671, 0.9972], ["Si", 0.8342, 0.1681, 0.0003], ["C", 0.1687, 0.6732, 0.0136], ["C", 0.335, 0.0052, 0.0142], ["C", 0.17, 0.1739, 0.0132], ["C", 0.3367, 0.5043, 0.0135], ["C", 0.5018, 0.8372, 0.0142], ["C", 0.5032, 0.3393, 0.0127], ["C", 0.67, 0.671, 0.0127], ["C", 0.8372, 0.0041, 0.0142], ["C", 0.668, 0.1688, 0.014], ["C", 0.8331, 0.5038, 0.0128], ["C", 0.0016, 0.8361, 0.0124], ["C", 0.0008, 0.3364, 0.0145], ["Si", 0.1677, 0.6687, 0.0563], ["Si", 0.3334, 0.0012, 0.0556], ["Si", 0.1677, 0.1681, 0.0551], ["Si", 0.3348, 0.5004, 0.0552], ["Si", 0.5007, 0.8339, 0.0557], ["Si", 0.5001, 0.3343, 0.0548], ["Si", 0.6673, 0.6674, 0.0548], ["Si", 0.8338, 0.0002, 0.0557], ["Si", 0.6663, 0.1666, 0.0556], ["Si", 0.8323, 0.5008, 0.056], ["Si", 1.0, 0.834, 0.0549], ["Si", 0.0002, 0.333, 0.0566], ["C", 0.1667, 0.5, 0.0695], ["C", 0.3333, 0.8333, 0.0695], ["C", 0.1667, 1.0, 0.0695], ["C", 0.3333, 0.3333, 0.0695], ["C", 0.5, 0.6667, 0.0695], ["C", 0.5, 0.1667, 0.0695], ["C", 0.6667, 0.5, 0.0695], ["C", 0.8333, 0.8333, 0.0695], ["C", 0.6667, 1.0, 0.0695], ["C", 0.8333, 0.3333, 0.0695], ["C", 0.0, 0.6667, 0.0695], ["C", 0.0, 0.1667, 0.0695], ["Si", 0.1667, 0.5, 0.1114], ["Si", 0.3333, 0.8333, 0.1114], ["Si", 0.1667, 1.0, 0.1114], ["Si", 0.3333, 0.3333, 0.1114], ["Si", 0.5, 0.6667, 0.1114], ["Si", 0.5, 0.1667, 0.1114], ["Si", 0.6667, 0.5, 0.1114], ["Si", 0.8333, 0.8333, 0.1114], ["Si", 0.6667, 1.0, 0.1114], ["Si", 0.8333, 0.3333, 0.1114], ["Si", 0.0, 0.6667, 0.1114], ["Si", 0.0, 0.1667, 0.1114], ["C", 0.1667, 0.6667, 0.1254], ["C", 0.3333, 0.0, 0.1254], ["C", 0.1667, 0.1667, 0.1254], ["C", 0.3333, 0.5, 0.1254], ["C", 0.5, 0.8333, 0.1254], ["C", 0.5, 0.3333, 0.1254], ["C", 0.6667, 0.6667, 0.1254], ["C", 0.8333, 0.0, 0.1254], ["C", 0.6667, 0.1667, 0.1254], ["C", 0.8333, 0.5, 0.1254], ["C", 0.0, 0.8333, 0.1254], ["C", 0.0, 0.3333, 0.1254], ["Si", 0.1667, 0.6667, 0.1672], ["Si", 0.3333, 0.0, 0.1672], ["Si", 0.1667, 0.1667, 0.1672], ["Si", 0.3333, 0.5, 0.1672], ["Si", 0.5, 0.8333, 0.1672], ["Si", 0.5, 0.3333, 0.1672], ["Si", 0.6667, 0.6667, 0.1672], ["Si", 0.8333, 0.0, 0.1672], ["Si", 0.6667, 0.1667, 0.1672], ["Si", 0.8333, 0.5, 0.1672], ["Si", 0.0, 0.8333, 0.1672], ["Si", 0.0, 0.3333, 0.1672], ["C", 1.0, 0.5, 0.181], ["C", 0.1667, 0.8333, 0.181], ["C", 0.0, 0.0, 0.181], ["C", 0.1667, 0.3333, 0.181], ["C", 0.3333, 0.6667, 0.181], ["C", 0.3333, 0.1667, 0.181], ["C", 0.5, 0.5, 0.181], ["C", 0.6667, 0.8333, 0.181], ["C", 0.5, 1.0, 0.181], ["C", 0.6667, 0.3333, 0.181], ["C", 0.8333, 0.6667, 0.181], ["C", 0.8333, 0.1667, 0.181], ["Si", 1.0, 0.5, 0.2229], ["Si", 0.1667, 0.8333, 0.2229], ["Si", 0.0, 0.0, 0.2229], ["Si", 0.1667, 0.3333, 0.2229], ["Si", 0.3333, 0.6667, 0.2229], ["Si", 0.3333, 0.1667, 0.2229], ["Si", 0.5, 0.5, 0.2229], ["Si", 0.6667, 0.8333, 0.2229], ["Si", 0.5, 1.0, 0.2229], ["Si", 0.6667, 0.3333, 0.2229], ["Si", 0.8333, 0.6667, 0.2229], ["Si", 0.8333, 0.1667, 0.2229], ["C", 0.1667, 0.6667, 0.2368], ["C", 0.3333, 0.0, 0.2368], ["C", 0.1667, 0.1667, 0.2368], ["C", 0.3333, 0.5, 0.2368], ["C", 0.5, 0.8333, 0.2368], ["C", 0.5, 0.3333, 0.2368], ["C", 0.6667, 0.6667, 0.2368], ["C", 0.8333, 0.0, 0.2368], ["C", 0.6667, 0.1667, 0.2368], ["C", 0.8333, 0.5, 0.2368], ["C", 0.0, 0.8333, 0.2368], ["C", 0.0, 0.3333, 0.2368], ["H", 0.1667, 0.6667, 0.2605], ["H", 0.3333, 0.0, 0.2605], ["H", 0.1667, 0.1667, 0.2605], ["H", 0.3333, 0.5, 0.2605], ["H", 0.5, 0.8333, 0.2605], ["H", 0.5, 0.3333, 0.2605], ["H", 0.6667, 0.6667, 0.2605], ["H", 0.8333, 0.0, 0.2605], ["H", 0.6667, 0.1667, 0.2605], ["H", 0.8333, 0.5, 0.2605], ["H", 0.0, 0.8333, 0.2605], ["H", 0.0, 0.3333, 0.2605], ["Sm", 0.6259, 0.6932, 0.9293], ["O", 0.5095, 0.5236, 0.9613], ["O", 0.5151, 0.0587, 0.8999], ["O", 0.8627, 0.737, 0.7518], ["Sm", 0.7028, 0.5105, 0.7328], ["O", 0.8375, 0.2315, 0.91], ["O", 0.672, 0.8535, 0.964], ["Sm", 0.467, 0.3143, 0.6764], ["O", 0.8789, 0.5832, 0.6981], ["O", 0.8362, 0.1661, 0.6445], ["Sm", 0.917, 0.4192, 0.805], ["O", 0.5188, 0.0, 0.6438], ["O", 0.2623, 0.8049, 0.7552], ["Sm", 0.4504, 0.8487, 0.8719], ["Sm", 0.2738, 0.8594, 0.8015], ["O", 0.553, 0.0917, 0.7788], ["O", 0.6327, 0.5741, 0.8077], ["Sm", 0.4929, 0.2513, 0.801], ["O", 0.8455, 0.9237, 0.8129], ["O", 0.435, 0.3535, 0.7648], ["O", 0.0727, 0.1296, 0.8533], ["Sm", 0.2557, 0.0846, 0.8594], ["O", 0.2687, 0.875, 0.8519], ["O", 0.707, 0.3419, 0.8262], ["O", 0.1524, 0.3527, 0.9637], ["O", 0.7713, 0.8335, 0.694], ["O", 0.6541, 0.3334, 0.6446], ["O", 0.4773, 0.8766, 0.7027], ["O", 0.892, 0.7258, 0.8526], ["O", 0.0432, 0.0604, 0.7623], ["Sm", 0.6777, 0.9728, 0.676], ["O", 0.0443, 0.6689, 0.807], ["O", 0.2582, 0.3177, 0.7017], ["O", 0.0435, 0.0246, 0.7061], ["O", 0.1631, 0.8387, 0.6423], ["Sc", 0.6671, 0.663, 0.6648], ["O", 0.1531, 0.8024, 0.6976], ["O", 0.4351, 0.2982, 0.8481], ["O", 0.8352, 0.6787, 0.642], ["Sm", 0.3542, 0.9687, 0.6777], ["Sm", 0.7255, 0.233, 0.8696], ["Sm", 0.7425, 0.1995, 0.7456], ["Sm", 0.1426, 0.6393, 0.6644], ["O", 0.0015, 0.0076, 0.6438], ["Sm", 0.0636, 0.6582, 0.864], ["O", 0.0465, 0.6266, 0.9138], ["O", 0.3231, 0.6729, 0.9651], ["O", 0.3357, 0.6653, 0.6447], ["Sc", 0.4635, 0.8366, 0.7477], ["O", 0.3706, 0.1277, 0.7061], ["O", 0.8427, 0.1791, 0.7024], ["O", 0.6548, 0.8187, 0.6412], ["Sm", 0.8255, 0.8946, 0.8644], ["O", 0.7261, 0.4217, 0.8908], ["O", 0.2586, 0.6239, 0.8721], ["O", 0.0138, 0.0127, 0.9633], ["O", 0.1684, 0.343, 0.6428], ["Sm", 0.0585, 0.6476, 0.7346], ["O", 0.8406, 0.1668, 0.9645], ["Sm", 0.8639, 0.7335, 0.802], ["O", 0.6794, 0.3334, 0.9633], ["Sm", 0.0175, 0.1864, 0.9319], ["Sm", 0.6561, 0.0173, 0.9334], ["O", 0.1316, 0.5263, 0.7048], ["O", 0.418, 0.6305, 0.7452], ["O", 0.6307, 0.6815, 0.8786], ["Sm", 0.1652, 0.3913, 0.8589], ["Sm", 0.0428, 0.191, 0.6762], ["O", 0.3433, 0.1721, 0.9629], ["Sm", 0.2432, 0.5834, 0.9235], ["O", 0.3363, 0.1493, 0.6437], ["Sc", 0.3593, 0.0401, 0.9358], ["Sm", 0.0115, 0.8474, 0.9327], ["Sm", 0.6433, 0.5075, 0.8564], ["Sm", 0.99, 0.8416, 0.6767], ["O", 0.9697, 0.4764, 0.6406], ["O", 0.6546, 0.3043, 0.7114], ["O", 0.4978, 0.0087, 0.9642], ["Sm", 0.0489, 0.1507, 0.8039], ["O", 0.1994, 0.0008, 0.9062], ["O", 0.1855, 0.8617, 0.9623], ["O", 0.6985, 0.9562, 0.7515], ["O", 0.2095, 0.3957, 0.8091], ["O", 0.8541, 0.4437, 0.7582], ["Sc", 0.8711, 0.9249, 0.7368], ["Sm", 0.2447, 0.1674, 0.7364], ["O", 0.8365, 0.6662, 0.9603], ["O", 0.2674, 0.0653, 0.8074], ["Sm", 0.8168, 0.3566, 0.6773], ["O", 0.4995, 0.4963, 0.6424], ["O", 0.8577, 0.9254, 0.9122], ["Sm", 0.3505, 0.5456, 0.702], ["O", 0.4865, 0.7829, 0.9148], ["O", 0.8739, 0.2043, 0.7902], ["O", 0.9733, 0.4134, 0.8523], ["Sm", 0.6755, 0.9846, 0.8026], ["O", 0.6748, 0.0003, 0.8528], ["Sm", 0.8376, 0.4316, 0.9299], ["O", 0.1735, 0.3677, 0.9052], ["O", 0.5593, 0.5301, 0.6993], ["O", 0.4539, 0.7898, 0.7989], ["Sm", 0.4221, 0.5436, 0.7887]]}, "structure_after_r2scan": {"lattice_angstrom": [[9.228, 5.328, 0.0], [-9.228, 5.328, 0.0], [0.0, 0.0, 45.187]], "sites_fractional": [["Si", 0.9867, 0.4878, 0.6027], ["Si", 0.1657, 0.8327, 0.6051], ["Si", 0.9991, 0.0006, 0.6071], ["Si", 0.1677, 0.3379, 0.607], ["Si", 0.3397, 0.6662, 0.6068], ["Si", 0.3292, 0.1583, 0.607], ["Si", 0.4953, 0.494, 0.6059], ["Si", 0.6653, 0.8261, 0.6046], ["Si", 0.5059, 0.999, 0.6066], ["Si", 0.6616, 0.3306, 0.6069], ["Si", 0.834, 0.6649, 0.6043], ["Si", 0.833, 0.164, 0.6072], ["C", 0.1642, 0.661, 0.5938], ["C", 0.3355, 0.996, 0.5925], ["C", 0.1661, 0.1672, 0.5936], ["C", 0.3339, 0.4999, 0.5921], ["C", 0.5012, 0.8319, 0.592], ["C", 0.495, 0.3276, 0.5928], ["C", 0.6646, 0.6603, 0.5916], ["C", 0.8315, 0.997, 0.5929], ["C", 0.6682, 0.1673, 0.5929], ["C", 0.8262, 0.4965, 0.5908], ["C", 0.0003, 0.8344, 0.5921], ["C", 0.9982, 0.3276, 0.5915], ["Si", 0.1667, 0.6656, 0.551], ["Si", 0.3342, 0.9996, 0.5508], ["Si", 0.1666, 0.167, 0.5514], ["Si", 0.3334, 0.4999, 0.5507], ["Si", 0.5, 0.833, 0.5506], ["Si", 0.4989, 0.3321, 0.551], ["Si", 0.6659, 0.665, 0.5503], ["Si", 0.8332, 0.9999, 0.551], ["Si", 0.6671, 0.167, 0.5511], ["Si", 0.831, 0.4989, 0.5499], ["Si", 0.0001, 0.8341, 0.5505], ["Si", 0.9995, 0.3313, 0.5504], ["C", 0.1667, 0.5, 0.5369], ["C", 0.3333, 0.8333, 0.5369], ["C", 0.1667, 1.0, 0.5369], ["C", 0.3333, 0.3333, 0.5369], ["C", 0.5, 0.6667, 0.5369], ["C", 0.5, 0.1667, 0.5369], ["C", 0.6667, 0.5, 0.5369], ["C", 0.8333, 0.8333, 0.5369], ["C", 0.6667, 1.0, 0.5369], ["C", 0.8333, 0.3333, 0.5369], ["C", 0.0, 0.6667, 0.5369], ["C", 0.0, 0.1667, 0.5369], ["Si", 0.1667, 0.5, 0.495], ["Si", 0.3333, 0.8333, 0.495], ["Si", 0.1667, 1.0, 0.495], ["Si", 0.3333, 0.3333, 0.495], ["Si", 0.5, 0.6667, 0.495], ["Si", 0.5, 0.1667, 0.495], ["Si", 0.6667, 0.5, 0.495], ["Si", 0.8333, 0.8333, 0.495], ["Si", 0.6667, 1.0, 0.495], ["Si", 0.8333, 0.3333, 0.495], ["Si", 0.0, 0.6667, 0.495], ["Si", 0.0, 0.1667, 0.495], ["C", 0.1667, 0.6667, 0.4811], ["C", 0.3333, 0.0, 0.4811], ["C", 0.1667, 0.1667, 0.4811], ["C", 0.3333, 0.5, 0.4811], ["C", 0.5, 0.8333, 0.4811], ["C", 0.5, 0.3333, 0.4811], ["C", 0.6667, 0.6667, 0.4811], ["C", 0.8333, 0.0, 0.4811], ["C", 0.6667, 0.1667, 0.4811], ["C", 0.8333, 0.5, 0.4811], ["C", 0.0, 0.8333, 0.4811], ["C", 0.0, 0.3333, 0.4811], ["Si", 0.1667, 0.6667, 0.4393], ["Si", 0.3333, 0.0, 0.4393], ["Si", 0.1667, 0.1667, 0.4393], ["Si", 0.3333, 0.5, 0.4393], ["Si", 0.5, 0.8333, 0.4393], ["Si", 0.5, 0.3333, 0.4393], ["Si", 0.6667, 0.6667, 0.4393], ["Si", 0.8333, 0.0, 0.4393], ["Si", 0.6667, 0.1667, 0.4393], ["Si", 0.8333, 0.5, 0.4393], ["Si", 0.0, 0.8333, 0.4393], ["Si", 0.0, 0.3333, 0.4393], ["C", 1.0, 0.5, 0.4255], ["C", 0.1667, 0.8333, 0.4255], ["C", 0.0, 0.0, 0.4255], ["C", 0.1667, 0.3333, 0.4255], ["C", 0.3333, 0.6667, 0.4255], ["C", 0.3333, 0.1667, 0.4255], ["C", 0.5, 0.5, 0.4255], ["C", 0.6667, 0.8333, 0.4255], ["C", 0.5, 1.0, 0.4255], ["C", 0.6667, 0.3333, 0.4255], ["C", 0.8333, 0.6667, 0.4255], ["C", 0.8333, 0.1667, 0.4255], ["Si", 1.0, 0.5, 0.3836], ["Si", 0.1667, 0.8333, 0.3836], ["Si", 0.0, 0.0, 0.3836], ["Si", 0.1667, 0.3333, 0.3836], ["Si", 0.3333, 0.6667, 0.3836], ["Si", 0.3333, 0.1667, 0.3836], ["Si", 0.5, 0.5, 0.3836], ["Si", 0.6667, 0.8333, 0.3836], ["Si", 0.5, 1.0, 0.3836], ["Si", 0.6667, 0.3333, 0.3836], ["Si", 0.8333, 0.6667, 0.3836], ["Si", 0.8333, 0.1667, 0.3836], ["C", 0.1667, 0.6667, 0.3696], ["C", 0.3333, 0.0, 0.3696], ["C", 0.1667, 0.1667, 0.3696], ["C", 0.3333, 0.5, 0.3696], ["C", 0.5, 0.8333, 0.3696], ["C", 0.5, 0.3333, 0.3696], ["C", 0.6667, 0.6667, 0.3696], ["C", 0.8333, 0.0, 0.3696], ["C", 0.6667, 0.1667, 0.3696], ["C", 0.8333, 0.5, 0.3696], ["C", 0.0, 0.8333, 0.3696], ["C", 0.0, 0.3333, 0.3696], ["H", 0.1667, 0.6667, 0.3459], ["H", 0.3333, 0.0, 0.3459], ["H", 0.1667, 0.1667, 0.3459], ["H", 0.3333, 0.5, 0.3459], ["H", 0.5, 0.8333, 0.3459], ["H", 0.5, 0.3333, 0.3459], ["H", 0.6667, 0.6667, 0.3459], ["H", 0.8333, 0.0, 0.3459], ["H", 0.6667, 0.1667, 0.3459], ["H", 0.8333, 0.5, 0.3459], ["H", 0.0, 0.8333, 0.3459], ["H", 0.0, 0.3333, 0.3459], ["Si", 0.0014, 0.504, 0.0091], ["Si", 0.1723, 0.8417, 0.0], ["Si", 0.003, 0.001, 0.0], ["Si", 0.1665, 0.3398, 0.9989], ["Si", 0.3347, 0.6703, 0.001], ["Si", 0.3355, 0.172, 0.9993], ["Si", 0.4965, 0.5027, 0.9982], ["Si", 0.6684, 0.836, 0.0009], ["Si", 0.5003, 0.0021, 0.0013], ["Si", 0.6638, 0.332, 0.999], ["Si", 0.8317, 0.6686, 0.9992], ["Si", 0.8327, 0.1674, 0.0004], ["C", 0.1675, 0.6722, 0.0147], ["C", 0.3353, 0.0049, 0.0146], ["C", 0.1677, 0.1719, 0.0131], ["C", 0.3322, 0.502, 0.014], ["C", 0.5015, 0.8362, 0.0147], ["C", 0.5012, 0.338, 0.0131], ["C", 0.6663, 0.6673, 0.0135], ["C", 0.8364, 0.0029, 0.0141], ["C", 0.6674, 0.1687, 0.0143], ["C", 0.8319, 0.5015, 0.0134], ["C", 0.0007, 0.8331, 0.0136], ["C", 0.9993, 0.3352, 0.0146], ["Si", 0.1673, 0.6683, 0.0568], ["Si", 0.3335, 0.0013, 0.0558], ["Si", 0.1675, 0.1681, 0.055], ["Si", 0.3337, 0.4997, 0.0554], ["Si", 0.5006, 0.8336, 0.0559], ["Si", 0.4997, 0.3337, 0.055], ["Si", 0.6665, 0.6667, 0.0553], ["Si", 0.8336, 0.0002, 0.0556], ["Si", 0.6661, 0.1664, 0.0557], ["Si", 0.8323, 0.5001, 0.0564], ["Si", 0.9999, 0.8334, 0.0554], ["Si", 0.9999, 0.3326, 0.0567], ["C", 0.1667, 0.5, 0.0695], ["C", 0.3333, 0.8333, 0.0695], ["C", 0.1667, 1.0, 0.0695], ["C", 0.3333, 0.3333, 0.0695], ["C", 0.5, 0.6667, 0.0695], ["C", 0.5, 0.1667, 0.0695], ["C", 0.6667, 0.5, 0.0695], ["C", 0.8333, 0.8333, 0.0695], ["C", 0.6667, 1.0, 0.0695], ["C", 0.8333, 0.3333, 0.0695], ["C", 0.0, 0.6667, 0.0695], ["C", 0.0, 0.1667, 0.0695], ["Si", 0.1667, 0.5, 0.1114], ["Si", 0.3333, 0.8333, 0.1114], ["Si", 0.1667, 1.0, 0.1114], ["Si", 0.3333, 0.3333, 0.1114], ["Si", 0.5, 0.6667, 0.1114], ["Si", 0.5, 0.1667, 0.1114], ["Si", 0.6667, 0.5, 0.1114], ["Si", 0.8333, 0.8333, 0.1114], ["Si", 0.6667, 1.0, 0.1114], ["Si", 0.8333, 0.3333, 0.1114], ["Si", 0.0, 0.6667, 0.1114], ["Si", 0.0, 0.1667, 0.1114], ["C", 0.1667, 0.6667, 0.1254], ["C", 0.3333, 0.0, 0.1254], ["C", 0.1667, 0.1667, 0.1254], ["C", 0.3333, 0.5, 0.1254], ["C", 0.5, 0.8333, 0.1254], ["C", 0.5, 0.3333, 0.1254], ["C", 0.6667, 0.6667, 0.1254], ["C", 0.8333, 0.0, 0.1254], ["C", 0.6667, 0.1667, 0.1254], ["C", 0.8333, 0.5, 0.1254], ["C", 0.0, 0.8333, 0.1254], ["C", 0.0, 0.3333, 0.1254], ["Si", 0.1667, 0.6667, 0.1672], ["Si", 0.3333, 0.0, 0.1672], ["Si", 0.1667, 0.1667, 0.1672], ["Si", 0.3333, 0.5, 0.1672], ["Si", 0.5, 0.8333, 0.1672], ["Si", 0.5, 0.3333, 0.1672], ["Si", 0.6667, 0.6667, 0.1672], ["Si", 0.8333, 0.0, 0.1672], ["Si", 0.6667, 0.1667, 0.1672], ["Si", 0.8333, 0.5, 0.1672], ["Si", 0.0, 0.8333, 0.1672], ["Si", 0.0, 0.3333, 0.1672], ["C", 1.0, 0.5, 0.181], ["C", 0.1667, 0.8333, 0.181], ["C", 0.0, 0.0, 0.181], ["C", 0.1667, 0.3333, 0.181], ["C", 0.3333, 0.6667, 0.181], ["C", 0.3333, 0.1667, 0.181], ["C", 0.5, 0.5, 0.181], ["C", 0.6667, 0.8333, 0.181], ["C", 0.5, 1.0, 0.181], ["C", 0.6667, 0.3333, 0.181], ["C", 0.8333, 0.6667, 0.181], ["C", 0.8333, 0.1667, 0.181], ["Si", 1.0, 0.5, 0.2229], ["Si", 0.1667, 0.8333, 0.2229], ["Si", 0.0, 0.0, 0.2229], ["Si", 0.1667, 0.3333, 0.2229], ["Si", 0.3333, 0.6667, 0.2229], ["Si", 0.3333, 0.1667, 0.2229], ["Si", 0.5, 0.5, 0.2229], ["Si", 0.6667, 0.8333, 0.2229], ["Si", 0.5, 1.0, 0.2229], ["Si", 0.6667, 0.3333, 0.2229], ["Si", 0.8333, 0.6667, 0.2229], ["Si", 0.8333, 0.1667, 0.2229], ["C", 0.1667, 0.6667, 0.2368], ["C", 0.3333, 0.0, 0.2368], ["C", 0.1667, 0.1667, 0.2368], ["C", 0.3333, 0.5, 0.2368], ["C", 0.5, 0.8333, 0.2368], ["C", 0.5, 0.3333, 0.2368], ["C", 0.6667, 0.6667, 0.2368], ["C", 0.8333, 0.0, 0.2368], ["C", 0.6667, 0.1667, 0.2368], ["C", 0.8333, 0.5, 0.2368], ["C", 0.0, 0.8333, 0.2368], ["C", 0.0, 0.3333, 0.2368], ["H", 0.1667, 0.6667, 0.2605], ["H", 0.3333, 0.0, 0.2605], ["H", 0.1667, 0.1667, 0.2605], ["H", 0.3333, 0.5, 0.2605], ["H", 0.5, 0.8333, 0.2605], ["H", 0.5, 0.3333, 0.2605], ["H", 0.6667, 0.6667, 0.2605], ["H", 0.8333, 0.0, 0.2605], ["H", 0.6667, 0.1667, 0.2605], ["H", 0.8333, 0.5, 0.2605], ["H", 0.0, 0.8333, 0.2605], ["H", 0.0, 0.3333, 0.2605], ["Sm", 0.6414, 0.6723, 0.9309], ["O", 0.487, 0.5118, 0.9624], ["O", 0.5046, 0.0377, 0.9006], ["O", 0.8545, 0.7099, 0.7504], ["Sm", 0.6801, 0.4844, 0.7348], ["O", 0.8535, 0.1973, 0.9084], ["O", 0.6732, 0.8414, 0.9652], ["Sm", 0.4642, 0.2932, 0.6763], ["O", 0.862, 0.5638, 0.6978], ["O", 0.8364, 0.162, 0.6438], ["Sm", 0.9466, 0.3935, 0.8032], ["O", 0.5259, 0.9984, 0.6427], ["O", 0.2581, 0.7799, 0.7535], ["Sm", 0.4498, 0.8232, 0.8729], ["Sm", 0.2817, 0.8502, 0.8002], ["O", 0.5345, 0.0595, 0.7824], ["O", 0.6286, 0.536, 0.8061], ["Sm", 0.5012, 0.2464, 0.8018], ["O", 0.8406, 0.8897, 0.813], ["O", 0.4424, 0.3363, 0.7623], ["O", 0.0678, 0.0956, 0.8554], ["Sm", 0.2612, 0.0643, 0.8623], ["O", 0.2632, 0.8482, 0.8529], ["O", 0.7225, 0.3301, 0.8264], ["O", 0.1469, 0.3492, 0.9632], ["O", 0.7657, 0.8086, 0.6941], ["O", 0.6519, 0.33, 0.6433], ["O", 0.4618, 0.8297, 0.7006], ["O", 0.8924, 0.6992, 0.854], ["O", 0.0346, 0.0015, 0.7638], ["Sm", 0.6761, 0.9538, 0.6757], ["O", 0.0522, 0.6446, 0.8069], ["O", 0.2615, 0.3025, 0.7], ["O", 0.0308, 0.0153, 0.707], ["O", 0.1614, 0.8309, 0.6415], ["Sc", 0.6716, 0.6443, 0.6641], ["O", 0.1459, 0.7712, 0.6967], ["O", 0.4185, 0.2971, 0.8482], ["O", 0.8382, 0.6681, 0.6407], ["Sm", 0.3514, 0.9426, 0.6766], ["Sm", 0.745, 0.2137, 0.8675], ["Sm", 0.7242, 0.17, 0.7456], ["Sm", 0.1374, 0.6161, 0.6608], ["O", 0.9979, 0.0044, 0.6435], ["Sm", 0.0587, 0.6193, 0.8651], ["O", 0.0526, 0.6043, 0.9167], ["O", 0.3187, 0.6783, 0.9664], ["O", 0.3495, 0.6727, 0.6433], ["Sc", 0.4495, 0.7952, 0.7453], ["O", 0.3548, 0.0955, 0.7066], ["O", 0.8327, 0.1551, 0.7035], ["O", 0.66, 0.8036, 0.6405], ["Sm", 0.829, 0.8745, 0.8649], ["O", 0.7482, 0.4032, 0.892], ["O", 0.2617, 0.5933, 0.874], ["O", 0.012, 0.9918, 0.9645], ["O", 0.1702, 0.3616, 0.6427], ["Sm", 0.0444, 0.6137, 0.7334], ["O", 0.8402, 0.1735, 0.9643], ["Sm", 0.8672, 0.7011, 0.8007], ["O", 0.6753, 0.3354, 0.9635], ["Sm", 0.0344, 0.155, 0.9303], ["Sm", 0.6565, 0.997, 0.9335], ["O", 0.0937, 0.4727, 0.7004], ["O", 0.3931, 0.5905, 0.7417], ["O", 0.6241, 0.6607, 0.8784], ["Sm", 0.1991, 0.3688, 0.8586], ["Sm", 0.0401, 0.1917, 0.6765], ["O", 0.3414, 0.171, 0.9635], ["Sm", 0.2621, 0.5518, 0.9271], ["O", 0.3246, 0.1367, 0.6427], ["Sc", 0.3603, 0.036, 0.9382], ["Sm", 0.0133, 0.8102, 0.9324], ["Sm", 0.6495, 0.4876, 0.8579], ["Sm", 0.9914, 0.8329, 0.6763], ["O", 0.9514, 0.4649, 0.6379], ["O", 0.6365, 0.2747, 0.7107], ["O", 0.5015, 0.0076, 0.965], ["Sm", 0.0507, 0.1127, 0.8043], ["O", 0.1975, 0.0035, 0.9101], ["O", 0.1908, 0.8578, 0.9639], ["O", 0.6808, 0.9181, 0.7498], ["O", 0.1869, 0.3696, 0.8049], ["O", 0.841, 0.4127, 0.7591], ["Sc", 0.8606, 0.8967, 0.7363], ["Sm", 0.237, 0.1476, 0.7369], ["O", 0.8279, 0.6591, 0.9627], ["O", 0.2639, 0.0559, 0.8087], ["Sm", 0.816, 0.3427, 0.6775], ["O", 0.4919, 0.4909, 0.6425], ["O", 0.8579, 0.8948, 0.9141], ["Sm", 0.352, 0.5352, 0.6932], ["O", 0.4922, 0.7604, 0.9166], ["O", 0.8683, 0.1659, 0.7875], ["O", 0.9866, 0.3772, 0.8525], ["Sm", 0.6688, 0.9496, 0.8018], ["O", 0.6751, 0.974, 0.8528], ["Sm", 0.8532, 0.3895, 0.9333], ["O", 0.209, 0.335, 0.9053], ["O", 0.5549, 0.5163, 0.6984], ["O", 0.4439, 0.7511, 0.7968], ["Sm", 0.4113, 0.5192, 0.7867]]}, "definitions": "The barrier for holes is the channel's valence edge less the insulator's, and that for electrons is the insulator's conduction edge less the channel's. By our own rule, the glass's valence edge passes over one filled level for every 20 anions, which in oxides usually puts it 0.2 to 0.7 eV under the highest, and with nitrogen can put it further. Its conduction edge passes over up to as many empty levels that are spread over fewer than ten atoms.", "notes_on_the_results": {"caveats": ["Half or more of this design's stacks partly crystallised, so its mean barriers aren't those of a wholly amorphous insulator."]}, "run_times": ["r²SCAN and HSE06 on the channel's crystal in our DFT code (8 atoms): 8 s on 16 vCPUs (Intel Xeon).", "melt, quench and vibrations of the glass with PET-MAD, 6 runs (95 atoms): 915 to 1,081 s each on 4 vCPUs (AMD EPYC, Intel Xeon).", "r²SCAN relaxation of the glass in our DFT code, 6 runs (95 atoms): 139 to 504 s each on 16 vCPUs (Intel Xeon).", "levels of the glass in our DFT code, once with HSE06 and twice with dielectric-dependent PBE0, 6 runs (95 atoms): 301 to 598 s each on 16 vCPUs (AMD EPYC, Intel Xeon).", "melt and quench of the insulator on the channel with PET-MAD, 10 runs (270 atoms): 989 to 1,342 s each on 16 vCPUs (AMD EPYC).", "r²SCAN relaxation of the stack in our DFT code, 10 runs (366 atoms): 216 to 418 s each on 16 vCPUs (AMD EPYC, Intel Xeon)."]}